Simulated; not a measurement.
{"formula": "NiGeO3", "space_group": "Pmma", "property": "surface energy and band edges", "of": {"face": "(2 0 1)", "termination": "O, with O at 0.61 Å and O at 0.90 Å beneath it as cut"}, "method": {"name": "r²SCAN+U (U = 2.4 eV on Ni) on a slab, with HSE06 for the band edges that are marked so", "program": "dft", "known_error": "Magnets with a gap are untested, and on ten faces of other crystals ionisation energies were on average 0.8 eV too low in r²SCAN and 0.4 eV off in HSE06, and up to 1.7 and 1.1 too low. No slab in those tests had a U."}, "notes": ["The slab was started in the crystal's magnetic order, and no other was tried at the face.", "The band edges are the crystal's own, and leave out the face's states in the gap.", "The moments are sizes, for each element's outermost atoms, however deep those lie. Each is within a sphere whose radius is about 0.4 of its atom's shortest bond, so a change in that bond at the face changes the value by that alone.", "The cut breaks 5.4 Ge–O (1.73 Å) and 5.4 Ni–O (2.44 Å) bonds per nm², for the two new faces together.", "With a U, the d or f electrons at a face may have several states, and no other was sought.", "The slab is bare and stoichiometric. A learned potential (PET-OMat) chose its cut and starting positions, from which r²SCAN+U relaxed it, with its middle held. A reconstruction may have been missed.", "The remaining notes are on the crystal's structure and ground state.", "In our tests on oxides of divalent Mn or Ni, the gap in r²SCAN with a U was mostly too narrow, by up to 1.8 eV.", "r²SCAN+U can choose the wrong magnetic order, or give one to a crystal that really has none."], "caution": "Some of these results are doubtful; see the notes after them.", "values": {"surface_energy_J_per_m2": 0.51, "ionisation_energy_eV": 6.97, "electron_affinity_eV": 5.18, "ionisation_energy_hse06_eV": 7.67, "electron_affinity_hse06_eV": 4.79, "gap_at_face_eV": 1.63, "filled_surface_states_above_valence_top_eV": 0.16, "tensile_surface_stress_averaged_over_directions_N_per_m": 0.4, "outer_atoms_move_out_from_slab_middle_A": {"O": -0.17}, "moment_within_spheres_of_topmost_atoms_μB": {"Ni": 1.69}, "their_moment_within_spheres_in_the_crystal_μB": {"Ni": 1.69}}, "structure": {"cell": {"a": 7.802, "b": 3.007, "c": 4.713}, "sites": [["Ni", "2a", 0, 0, 0], ["Ge", "2f", 0.25, 0.5, 0.4694], ["O", "2e", 0.25, 0, 0.6889], ["O", "4j", 0.0751, 0.5, 0.2424]], "relaxed_in": "r²SCAN+U (U = 2.4 eV on Ni)", "starting_structure": "a calculated one from the Open Quantum Materials Database", "slab": {"atoms": 120, "thickness_A": 18.0, "surface_cell": {"a": 6.01, "b": 12.24, "gamma": 90.0}}}, "ground_state": {"method": "r²SCAN+U", "program": "dft", "energy_above_hull_meV_per_atom": 118, "magnetic_order": "antiferromagnetic"}, "notes_on_the_results": {"notes": ["Relaxing forms new Ge–O bonds of 1.75 Å in place of severed ones.", "The surface energy isn't converged with thickness, or else the two slabs' spins or orbitals are in different states: a thinner slab gives 0.57 J/m².", "Relaxed in a learned potential, the crystal itself gains a little by distorting, which may have lowered this surface energy by up to 0.05 J/m².", "The remaining notes are on the crystal's structure and ground state.", "Another structure of this formula, one built by analogy with a form of MnGeO₃, in space group R-3, lies 92 meV per atom below the crystal."]}, "run_times": {"this_property": ["The learned potential PET-OMat, first guess at the structure, which DFT may not use (20 atoms): 15 s on 4 vCPUs (AMD EPYC).", "The learned potential PET-OMat, screening and relaxations of candidate slabs, 3 runs: from 3.4 min (at most 96 atoms, 1 face) to 13 min (at most 200 atoms, 5 faces) on 16 vCPUs (AMD EPYC), summing to 21 min.", "r²SCAN+U relaxation in a fixed cell, 4 runs (spin-polarised, cell with vacuum): from 44 s (60 atoms, 9 k-points, 5 steps) to 2.7 min (120 atoms, 6 k-points, 8 steps) on 16 vCPUs, summing to 6.4 min.", "r²SCAN+U single point, 6 runs (spin-polarised, cell with vacuum): from 16 s (60 atoms, 4 k-points) to 1.8 min (120 atoms, 8 k-points) on 16 vCPUs, summing to 5.3 min.", "r²SCAN+U single point, 2 runs (20 atoms, spin-polarised): 17 s (64 k-points) and 24 s (72 k-points) on 4 vCPUs (AMD EPYC).", "r²SCAN+U single point with band energies, 2 runs (spin-polarised, cell with vacuum): 1.7 min (100 atoms, 12 k-points, bands at 16 k-points) and 5.5 min (120 atoms, 8 k-points, bands at 14 k-points) on 16 vCPUs.", "r²SCAN+U single point with band energies (20 atoms, 45 k-points, bands at 1 k-point, spin-polarised): 14 s on 4 vCPUs (AMD EPYC).", "HSE06 single point with band energies (20 atoms, 45 k-points, bands at 1 k-point, spin-polarised): 32 s on 16 vCPUs (Intel Xeon).", "HSE06 single point, 2 runs (spin-polarised, cell with vacuum): 3.5 min (80 atoms, 2 k-points) and 7.0 min (60 atoms, 4 k-points) on 16 vCPUs.", "Together these used 14 vCPU-hours.", "These runs were for 2 cuts of its faces together."]}}